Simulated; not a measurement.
{"formula": "Mg3Zn2Ga", "space_group": "P4/mmm", "property": "plasma frequency and Fermi velocity", "method": {"name": "r²SCAN", "program": "The DFT code and BoltzTraP2 26.3.1", "known_error": "In our tests on 28 metals, its plasma frequencies missed the measured ones by 13% in the median and were mostly too high, most of all in the magnets Fe and FeSn, at 1.7 and 2.6 times the measured."}, "notes": ["BoltzTraP2 interpolated the bands from 3234 irreducible k-points. The sums over the Fermi surface are at 300 K, without spin–orbit coupling. The plasma frequency is Drude's, unscreened. All electrons are taken to have one mean free path λ, which isn't calculated. Correlations that make electrons heavier are left out."], "values": {"plasma_frequency_eV": 8.66, "rms_fermi_velocity_1e5_m_per_s": 13.0, "resistivity_times_mean_free_path_1e-16_ohm_m2": 8.9, "lowest_plasma_frequency_eV": 8.59, "highest_plasma_frequency_eV": 8.69, "resistivity_times_mean_free_path_along_best_axis_1e-16_ohm_m2": 8.86, "resistivity_times_mean_free_path_along_worst_axis_1e-16_ohm_m2": 8.92}, "structure": {"cell": {"a": 3.196, "c": 10.456}, "sites": [["Mg", "1a", 0, 0, 0], ["Mg", "2g", 0, 0, 0.326], ["Zn", "2h", 0.5, 0.5, 0.1615], ["Ga", "1d", 0.5, 0.5, 0.5]], "relaxed_in": "r²SCAN", "starting_structure": "a calculated one from the Alexandria database"}, "ground_state": {"method": "r²SCAN", "program": "dft", "energy_above_hull_meV_per_atom": 77, "magnetic_order": "none"}, "notes_on_the_results": {"notes": ["The plasma frequency is 8.69 eV in the ab plane and 8.59 along c, with a root mean square of 8.66. On their own k-mesh, these sums have 0.30 states per eV and atom at the Fermi level.", "The resistivity times λ is 8.92 × 10⁻¹⁶ Ω m² in the ab plane and 8.86 along c, with a harmonic mean of 8.90."]}, "run_times": {"this_property": ["r²SCAN single point with band energies, 6 runs (6 atoms, 432 k-points): from 8 s (bands at 84 k-points) to 19 s (bands at 320 k-points) on 4 vCPUs, summing to 80 s.", "r²SCAN single point with band energies, 4 runs (6 atoms, 432 k-points): from 8 s (bands at 462 k-points) to 13 s (bands at 1,617 k-points) on 16 vCPUs (AMD EPYC), summing to 45 s.", "BoltzTraP2, band interpolation and Boltzmann transport, 4 runs (6 atoms, 5 bands): from 10 s (84 irreducible k-points) to 20 s (1,200 irreducible k-points) on 4 vCPUs (AMD EPYC), summing to 55 s.", "BoltzTraP2, band interpolation and Boltzmann transport (6 atoms, 5 bands, 3,234 irreducible k-points): 84 s on 32 vCPUs (AMD EPYC).", "Together these used 66 vCPU-minutes."]}}